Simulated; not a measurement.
{"property": "capture of carriers at a defect's level", "host": "α-quartz SiO₂", "formula": "SiO2", "space_group": "P3_221", "defect": "Ge on a site of Si next to Mg on a site of Si", "symbol": "Ge_Si–Mg_Si", "level": "(+2/+1)", "series": ["Capture at the levels of Ge_Si–Mg_Si in α-quartz SiO₂", "Capture at the (+2/+1) level of Ge_Si in α-quartz SiO₂, alone and with a neighbouring defect", "Capture at the (+2/+1) level of Mg_Si in α-quartz SiO₂, alone and with a neighbouring defect"], "method": "Every value is calculated by DFT, and not measured, in our plane-wave PAW DFT code. Each is under its method's name: the screened hybrid HSE06; DD-r²SCAN, which is r²SCAN with a share of 1/ε∞ = 0.417 of unscreened exact exchange; the middle-range hybrid HISS; or plain r²SCAN, whose gap is too narrow. The cell has 144 sites, on r²SCAN's lattice, with one mean-value k-point and smooth cutoffs centred on 510 eV (HSE06 and HISS) and 540 eV (DD-r²SCAN and r²SCAN). Each charge's start came from a search of many sites, shapes and spins in r²SCAN and HSE06, on an earlier build. HSE06 relaxed those starts. To find two states that a downhill path joins, one charge's structure is then given the other charge and relaxed. Each method relaxed both states at those spins, and followed each along the line through the minima, with closed shells kept unpolarised. Lower electronic states were searched for at both minima's structures, and not at the other points. The points take a looser SCF tolerance than the default, which moved a test's energy by under 0.2 meV. Where the carrier leaves its orbital on the defect, the difference of the two curves is extended as a straight line. Levels have Kumagai and Oba's correction (Phys. Rev. B 89, 195205), and count from that method's own band edges. The ions beyond the cell are added, as a second vibration that a point charge displaces, to the relaxation energies, Huang–Rhys factors, light, barriers and cross-sections. Cross-sections follow Alkauskas, Yan and Van de Walle (Phys. Rev. B 90, 075202), on each method's anharmonic curves. All take HSE06's electron–phonon coupling with the bands within 26 meV of the edge, uncorrected for the cell's charge, and a point charge's Sommerfeld factor at HSE06's harmonic mean mass. That analysis is by our own code. There is no spin–orbit coupling, dispersion term, vibrational entropy or narrowing of the gap by vibrations.", "lab_check": {"result": "This kind missed most of the marks that were set before it was compared with measurements. Only its levels passed. The figures are HSE06's, mostly for Si, Ge and GaN, and no gate oxide or silicon nitride was checked.", "levels": "Passed in HSE06 and DD-r²SCAN, and missed in the other two. 55 of 57 were found, and missed by 0.13 eV on average (10% of the gap), and by up to 0.67. DD-r²SCAN's missed by 0.13, HISS's by 0.18 and r²SCAN's by 0.28. Differences within a host missed by 0.14 eV, which is 90% of their mean size, though those over 0.2 eV had the right sign in 93% of pairs. The only three in oxides (Ga₂O₃ and ZnO) were all about 0.4 eV too shallow (34 to 71% of their depth). HSE06's gaps of GaN and AlN are 8% too narrow, and the other hybrids' 5 to 16% too wide. Oxides' gaps may be further off.", "relaxation_energies": "Missed. 20 were too large by 0.17 eV on average (53% of the measured mean), as an offset and not a factor, and the other hybrids' were larger still. In GaN about 0.07 eV of that comes from how the measured ones are defined. Changes within a host were good to 28%, and those over 0.1 eV had the right sign in 96% of pairs. Ten phonon energies were 37% too low, largely as they leave out the ions beyond the cell.", "light": "Missed. All 16 energies were too low, by 0.45 eV on average (17%; DD-r²SCAN's missed by 12% and HISS's by 11%) and by up to 1.3 in ZnO, though changes over 0.2 eV within a host all had the right sign. Ten widths in GaN were within 11% on average, but their order was unreliable.", "cross_sections": "Missed badly. 30 of 44 got a value. The 16 that release under three times their relaxation energy were off by a median factor of 10, and by up to 10⁵. The other 14 were off by a median factor of about 6,000, and by up to 10¹⁰ or more, nearly all too low, as were all 7 at attractive centres.", "barriers": "Missed. The cross-sections' own had a value for only 11, which missed by 0.02 eV on average, or as much as their size. Of the 16 classical barriers on the curves, 8 were under 0.1 eV, and the rest were 0.12 to 2.3 eV. So a high barrier or a small cross-section here doesn't show that the real capture is slow."}, "known_error": "A random sample, of 69 levels of 25 defects, was repeated in HSE06 in a cell about twice as large, at one k-point. In gaps over 2 eV the levels moved by 0.3% of the gap on average, the relaxation energies by 1.5% of their mean and the barriers by 5% of theirs. In narrower gaps those were 1.3%, 7% and 27%, the last mostly in a few cases. Cross-sections typically moved under twofold, but at worst by over 10⁵ (in Ge). By the later, fuller set of those repeats, about one in nine distances between the minima, and one in seven Huang–Rhys factors, moved by 10% or more. Searching 26 crossings in all coordinates changed their barriers by about 20% of their mean, and lowered 5 by over 0.1 eV. In a small cell, VASP's HSE06 repeated 172 sums of the two relaxation energies to 0.3% of their mean in the wider gaps, and to 0.5% in the narrower. In one more it ended in another electronic state, and was 55% higher. A barrier that rests on an extended curve is rough. Searching 61 defects again, with three times the random moves, found a lower state at 7 of their 183 stable charges (4%).", "definitions": "Q is the mass-weighted distance along the straight line from the higher charge's minimum (x = 0) to the lower's (x = 1). A charge's relaxation energy is its energy at the other's structure above its own minimum. Its phonon energy is from the cell's curvature along Q about that minimum, and its Huang–Rhys factor counts the phonons in its relaxation. A barrier on the curves is the least classical energy at which the two states meet, with the carrier at its band's edge. Tunnelling or a crossing off the line can make a real activation energy far lower, and a repulsive centre's field adds to it. Marcus's is (released − λ)²/4λ, for the mean relaxation energy λ, where the two are within twofold. A capture is inverted if it releases more than the final charge's relaxation energy. Light's energies are vertical ones, between the level and that band's edge. They're given where they lie in the gap and both charges keep the carrier on the defect, and don't show that it glows. A width is at half height, for a Gaussian. It takes one vibration along the line for all those in the cell, and so is narrower than they would give wherever soft and stiff ones both take part. A cross-section is for direct capture by many phonons alone, into one final structure, and is the coefficient over √(3kT/m), with the density-of-states mass. It leaves out capture through excited or hydrogen-like states, other vibrations, Auger capture and light, so a real one can be far larger. The carrier is taken to be in its band, though many oxides trap holes by themselves. A host's atom between the sites, with an empty site beside it, has sometimes just swung aside by about 1 Å, with its bonds whole. A small v is a vacancy.", "notes_with_values_in_HSE06_unless_they_name_another_method": ["Some of these results are doubtful; see the notes after them."], "band_gap_eV": {"HSE06": 7.82, "DD-r²SCAN": 10.58, "HISS": 8.97, "r²SCAN": 6.61}, "level_above_valence_band_eV": {"HSE06": 0.4, "DD-r²SCAN": 2.22, "HISS": 1.1, "r²SCAN": -0.5}, "distance_between_the_minima_u½Å": {"HSE06": 2.62, "DD-r²SCAN": 2.64, "HISS": 2.48, "r²SCAN": 2.1}, "longest_move_of_an_atom_Å": {"HSE06": 0.18, "DD-r²SCAN": 0.31, "HISS": 0.28, "r²SCAN": 0.15}, "part_of_each_relaxation_energy_from_ions_beyond_the_cell_eV": 0.33, "states": [{"charge": 2, "net_spin_μB": 2, "structure_in_HSE06": "One Mg lies between the sites, with 6 O at 2.04 to 2.32 Å. One Ge lies 0.41 Å from a 4-fold site of Si, with 4 O at 1.68 to 1.85 Å. A 4-fold site of Si is empty, 1.82 Å from the Mg and 3.03 Å from the Ge. Those two atoms are 2.92 Å apart. Of the host's other atoms, these have drawn together: O–O from 2.65 to 1.45 Å.", "relaxation_is_a_rough_one_from_an_extended_curve_in": "r²SCAN", "relaxation_energy_eV": {"HSE06": 1.1, "DD-r²SCAN": 1.6, "HISS": 1.53, "r²SCAN": 0.78}, "phonon_energy_meV": {"HSE06": 31, "DD-r²SCAN": 37, "HISS": 39, "r²SCAN": 30}, "Huang_Rhys_factor": {"HSE06": 28.0, "DD-r²SCAN": 37.0, "HISS": 34.0, "r²SCAN": 18.0}}, {"charge": 1, "net_spin_μB": 1, "structure_in_HSE06": "One Mg lies between the sites, with 6 O at 1.89 to 2.42 Å. One Ge lies 0.41 Å from a 4-fold site of Si, with 4 O at 1.69 to 1.83 Å. A 4-fold site of Si is empty, 1.75 Å from the Mg and 3.03 Å from the Ge. Those two atoms are 2.94 Å apart. Of the host's other atoms, these have drawn together: O–O from 2.65 to 1.44 Å.", "relaxation_energy_eV": {"HSE06": 1.21, "DD-r²SCAN": 1.69, "HISS": 1.52, "r²SCAN": 0.97}, "phonon_energy_meV": {"HSE06": 34, "DD-r²SCAN": 45, "HISS": 47, "r²SCAN": 36}, "Huang_Rhys_factor": {"HSE06": 29.0, "DD-r²SCAN": 33.0, "HISS": 28.0, "r²SCAN": 20.0}}], "electron_capture": {"reaction": "Ge_Si–Mg_Si(+2) + e⁻ → Ge_Si–Mg_Si(+1)", "centre": "attractive", "energy_released_eV": {"HSE06": 7.42, "DD-r²SCAN": 8.36, "HISS": 7.87, "r²SCAN": 7.11}, "barrier_rests_on_an_extended_curve_in": "HSE06, DD-r²SCAN, HISS and r²SCAN", "barrier_on_the_curves_eV": {"HSE06": "over 2.5", "DD-r²SCAN": "over 2.5", "HISS": "over 2.5", "r²SCAN": "over 2.5"}, "Marcus's_barrier_eV": {"HSE06": "over 2.5", "DD-r²SCAN": "over 2.5", "HISS": "over 2.5", "r²SCAN": "over 2.5"}, "emitted_light_eV": {"HSE06": 6.21, "DD-r²SCAN": 6.66, "HISS": 6.34, "r²SCAN": 6.14}, "its_width_at_0_K_eV": {"HSE06": 0.62, "DD-r²SCAN": 0.65, "r²SCAN": 0.6}, "absorbed_light_that_frees_the_carrier_eV": {"DD-r²SCAN": 9.96}, "doubts_on_the_cross_section": "In HSE06 the capture releases over three times its relaxation energy, where one vibration gives far too little, and other routes usually take over. An attractive centre often captures much faster through its hydrogen-like states.", "direct_multiphonon_cross_section_at_300_K_cm²": {"HSE06": "under 1e-24", "r²SCAN": "under 1e-24"}, "in_HSE06": {"coupling_eV_per_u½Å": 0.019, "coupling_taken_at": "Ge_Si–Mg_Si(+1)", "Sommerfeld_factor_at_300_K": 51.0}}, "hole_capture": {"reaction": "Ge_Si–Mg_Si(+1) + h⁺ → Ge_Si–Mg_Si(+2)", "centre": "repulsive", "energy_released_eV": {"HSE06": 0.4, "DD-r²SCAN": 2.22, "HISS": 1.1, "r²SCAN": -0.5}, "barrier_rests_on_an_extended_curve_in": "DD-r²SCAN", "barrier_on_the_curves_eV": {"DD-r²SCAN": 0.07, "HISS": 0.04}, "Marcus's_barrier_eV": {"HSE06": 0.12, "DD-r²SCAN": 0.05, "HISS": 0.03, "r²SCAN": 0.54}, "emitted_light_eV": {"DD-r²SCAN": 0.62}, "absorbed_light_that_frees_the_carrier_eV": {"HSE06": 1.61, "DD-r²SCAN": 3.92, "HISS": 2.63, "r²SCAN": 0.47}, "doubts_on_the_cross_section": "A point charge overstates the repulsion of so heavy or weakly screened a carrier.", "direct_multiphonon_cross_section_at_300_K_cm²": {"HSE06": "under 1e-24", "r²SCAN": "under 1e-24"}, "in_HSE06": {"coupling_eV_per_u½Å": 0.0071, "coupling_taken_at": "Ge_Si–Mg_Si(+2)", "Sommerfeld_factor_at_300_K": 4.2e-10}}, "agreement_between_methods": {"the_level_lies": {"in the gap's lower half": "HSE06, DD-r²SCAN and HISS", "outside the gap": "r²SCAN"}, "the_lower_barrier_on_the_curves_is": {"the hole's": "HSE06, DD-r²SCAN, HISS and r²SCAN"}, "the_electron's_capture_is": {"inverted": "HSE06, DD-r²SCAN, HISS and r²SCAN"}, "the_hole's_capture_is": {"not inverted": "HSE06, HISS and r²SCAN", "inverted": "DD-r²SCAN"}, "range_of_λ_among_the_hybrids_as_percent_of_its_mean": 34}, "atoms_in_HSE06": {"bonds_and_near_distances_that_change_most_Å_from_+2_to_+1": ["O5–O7 2.80 → 2.50", "O5–Mg1 2.109 → 1.953", "O7–Mg1 2.037 → 1.895", "O8–Mg1 2.216 → 2.328", "O6–Mg1 2.323 → 2.417", "O7–Si2 1.684 → 1.618", "Si1–O5 1.680 → 1.623"], "columns": "atom | place at x = 0, in Å from the defect's middle | move to x = 1, in Å | moments at x = 0 and 1, in μB | Bader charges likewise", "nearest_atoms": ["Mg1 | -0.51 1.16 0.14 | -0.09 -0.07 0.00 | 0.02 0.01 | 1.78 1.78", "Ge1 | 1.51 -0.88 0.72 | 0.00 0.01 -0.01 | 0.00 0.00 | 2.57 2.57", "O1 | -0.49 -1.31 -1.37 | 0.09 -0.01 -0.07 | 0.03 0.00 | -0.75 -0.76", "O2 | 0.49 -0.44 -0.76 | 0.06 -0.01 -0.03 | 0.00 0.00 | -0.76 -0.75", "O3 | 0.93 -2.21 1.58 | 0.02 -0.01 -0.01 | 0.00 0.00 | -1.46 -1.46", "O4 | 3.15 -1.01 0.28 | 0.01 0.01 0.02 | 0.00 0.00 | -1.45 -1.46", "O5 | -1.92 -0.33 0.64 | -0.02 0.04 -0.16 | 0.82 0.46 | -0.93 -1.25", "O6 | 1.26 0.68 1.57 | 0.02 -0.01 0.03 | 0.00 0.00 | -1.51 -1.51", "O7 | -1.56 1.32 -1.60 | -0.07 -0.05 0.15 | 0.82 0.43 | -0.93 -1.29", "O8 | 0.24 3.24 0.11 | 0.01 0.01 0.03 | 0.00 0.00 | -1.69 -1.69", "Si1 | -3.55 -0.47 1.02 | 0.07 0.10 -0.03 | 0.03 0.02 | 3.33 3.33", "Si2 | -2.62 1.86 -2.79 | 0.05 -0.07 0.13 | 0.03 0.02 | 3.34 3.34", "O9 | -3.50 0.67 2.16 | -0.11 0.07 0.02 | 0.11 0.01 | -1.60 -1.67"]}, "curves_in_HSE06": {"columns": "x | Q in u½Å | the cell's energy in eV above its own minimum, of Ge_Si–Mg_Si(+2) | of Ge_Si–Mg_Si(+1). Brackets mark a point that the curve leaves out, as one charge's electrons are changing their state there or before it, and a dash one that wasn't obtained.", "points": ["-1.87 | -4.89 | 2.599 | (6.381)", "-1.36 | -3.57 | 1.397 | 4.465", "-0.89 | -2.32 | 0.596 | 2.933", "-0.42 | -1.11 | 0.138 | 1.727", "0.00 | 0.00 | 0.000 | 0.877", "0.25 | 0.65 | 0.048 | 0.502", "0.50 | 1.31 | 0.194 | 0.227", "0.75 | 1.96 | 0.435 | 0.058", "1.00 | 2.62 | 0.764 | 0.000", "1.39 | 3.64 | (1.343) | 0.149", "1.78 | 4.66 | – | 0.613", "2.17 | 5.67 | – | 1.415", "2.56 | 6.69 | – | 2.619"]}, "host_crystal": {"primitive_cell_Å": ["4.9192 0.0000 0.0000", "-2.4596 4.2602 0.0000", "0.0000 0.0000 5.4160"], "supercell_matrix": [[-2, 1, 0], [-2, -3, 0], [2, 1, 2]], "nearest_image_Å": 13, "means_over_directions_in_r²SCAN": {"optical_permittivity": 2.4, "static_permittivity": 4.5, "mean_longitudinal_optical_phonon_meV": 124}, "masses_of_one_band_and_valley_in_HSE06": {"electron": {"density_of_states": 0.49, "harmonic_mean": 0.49}, "hole": {"density_of_states": 4.2, "harmonic_mean": 3.0}}}, "notes_on_the_results": {"notes_with_values_in_HSE06_unless_they_name_another_method": ["In Ge_Si–Mg_Si(+2), Mg has left its site.", "In Ge_Si–Mg_Si(+1), Mg has left its site.", "In HSE06, DD-r²SCAN and HISS a second electron changes its orbital between the two states, so a real capture probably passes through an excited state.", "In DD-r²SCAN and HISS an atom ended over 0.25 Å from its start, so the values are for another structure than HSE06's.", "In HISS the carrier changes its orbital on the defect between the minima. The curves keep to one orbital, so barriers beyond that change are less sure.", "In r²SCAN the level lies outside the gap, so one of the two charges would give up its carrier to a band.", "A level that involves a strongly relaxed state can depend on the cell. "]}, "run_times": ["HSE06 relaxation and search for lower electronic states in our DFT code, 3 runs (144 atoms): 27 to 37 s each on one H100.", "HSE06 in our DFT code: both charges' relaxations, the points of both curves, and the searches for lower electronic states (144 atoms): 206 s on one H100.", "HSE06 relaxation of the perfect supercell, and band edges in the primitive cell, in our DFT code (144 atoms): 15 s on one H200.", "HSE06 electron–phonon couplings with the band edges in our DFT code (144 atoms): 154 s on one H100.", "DD-r²SCAN in our DFT code: both charges' relaxations, the points of both curves, and the searches for lower electronic states (144 atoms): 470 s on one H100.", "DD-r²SCAN relaxation of the perfect supercell, and band edges in the primitive cell, in our DFT code (144 atoms): 14 s on one H200.", "HISS in our DFT code: both charges' relaxations, the points of both curves, and the searches for lower electronic states (144 atoms): 306 s on one H100.", "HISS relaxation of the perfect supercell, and band edges in the primitive cell, in our DFT code (144 atoms): 24 s on one H200.", "r²SCAN in our DFT code: both charges' relaxations, the points of both curves, and the searches for lower electronic states (144 atoms): 769 s on 32 vCPUs (AMD EPYC 9755).", "r²SCAN relaxation of the perfect supercell, and band edges in the primitive cell, in our DFT code (144 atoms): 10 s on 32 vCPUs (AMD EPYC)."]}